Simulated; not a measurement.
{"formula": "CdZn3Se4", "space_group": "P-43m", "property": "point defect", "of": {"defect": "Cr on Zn's site"}, "method": {"name": "r²SCAN supercell at one k-point, searched from several starting structures in PBEsol, corrected for its size, and set against HSE06's band edges", "program": "VASP 6.6.1, with our DFT code for the band edges and the permittivity, and pydefect 0.10.1 for the correction", "known_error": "Twenty-nine levels of Ti to Cu, nearly all in tetrahedral semiconductors, were 0.2 eV from measured ones on average, but both in gaps of over 3.5 eV were 0.8 too high; formation energies were 0.5 eV off for Schottky and Frenkel pairs, nearly all in halides, and a like calculation of neutral oxygen vacancies was 0.8 eV off."}, "notes": ["Where Cr has a partly filled d or f shell, its levels are less sure, since r²SCAN misplaces such a shell.", "The remaining notes are on the crystal's structure and ground state.", "The gap in r²SCAN is typically 20 to 30% too narrow, by our tests."], "caution": "Some of these results are doubtful; see the notes after them.", "values": {"host_band_gap_eV": 2.1, "stable_charges": [1, 0, -1], "transition_levels": [{"charges": "+1/0", "above_valence_band_eV": 0.72, "below_conduction_band_eV": 1.37}, {"charges": "0/-1", "above_valence_band_eV": 2.04, "below_conduction_band_eV": 0.06}], "formation_energy_with_fermi_level_at_valence_band_top_eV": {"+2": 0.1, "+1": 0.02, "0": 0.74, "-1": 2.78}, "formation_energy_with_fermi_level_in_mid_gap_eV": 0.74, "growth_for_these_energies": {"favours_the_defect": "most", "chemical_potentials_from_elements_at_0_K_eV": {"Cr": 0.0, "Zn": -0.24}, "in_equilibrium_with": ["the phases into which the crystal would decompose, in its place", "elemental Cr", "solid ZnSe from the Materials Project", "solid ZnCr₂Se₄ from the Materials Project"]}, "unpaired_electrons": {"+1": 3, "0": 4, "-1": 5}, "capture_of_a_carrier": {"charge_before": 1, "captures": "electron", "zero_phonon_line_eV": 1.37, "relaxation_energy_eV": 0.33, "mean_phonon_energy_meV": 22, "huang_rhys_factor": 14.6, "classical_barrier_to_nonradiative_capture_eV": 0.84, "emission_peak_if_radiative_eV": 1.05, "emission_width_at_300_K_eV": 0.31}}, "structure": {"cell": {"a": 5.783}, "sites": [["Cd", "1a", 0, 0, 0], ["Zn", "3c", 0, 0.5, 0.5], ["Se", "4e", 0.2615, 0.2615, 0.2615]], "relaxed_in": "r²SCAN", "starting_structure": "a calculated one from the Materials Project"}, "ground_state": {"method": "r²SCAN", "program": "our DFT code", "energy_above_hull_meV_per_atom": 14, "magnetic_order": "none"}, "notes_on_the_results": {"notes": ["Charges from +4 to −2 were calculated, in a supercell of 48 atoms whose images lie 10.0 Å apart. There, at one mean-value k-point, away from Γ, VASP relaxed 36 defect structures with PBEsol, and then, with r²SCAN, the best at each charge that the defect held. A relaxation stops, often at its first step in the second functional, once it is predicted to gain under 4 meV more in the first or 8 meV in the second, and that gain is counted. One that runs out of steps may have up to 50 meV left. The size correction (after Kumagai and Oba) uses a static permittivity of 9.7.", "Aligned by the mean electrostatic potential, HSE06's valence-band top lies 0.32 eV below r²SCAN's, and its conduction-band bottom 0.21 eV above r²SCAN's, whose gap is 1.57 eV with the supercell's settings. Unless it is said below, a deep level stays put while those edges move, so its depth changes by that edge's shift.", "At a charge of +1, with three unpaired electrons and 89% of the atoms' spin on one Cr, it has 4 Se at 2.44 Å, where Zn had 4 Se at 2.47 Å. At a charge of 0, with four unpaired electrons and 95% of the atoms' spin on one Cr, it has 4 Se at 2.53 Å, where Zn had 4 Se at 2.47 Å. At a charge of −1, with five unpaired electrons and 94% of the atoms' spin on one Cr, it has 4 Se at 2.56 Å, where Zn had 4 Se at 2.47 Å.", "These energies put the crystal 14 meV per atom above its competing phases of other formulas, which is within the functional's error, so it is taken as level with them, which narrows the chemical potentials' range or fixes them.", "At a charge of +1 the defect can capture an electron from the conduction-band bottom, which frees 1.37 eV. The atoms then move, by 3.0 amu^½ Å in mass-weighted distance, and give 0.33 eV to phonons, so the emission peaks at 1.05 eV. Of that relaxation, 0.09 eV is the correction for the cell's size, mostly for the ions' polarisation beyond it. The motion and its forces are only those within the cell. By the forces that set off that motion, the phonons' mean energy is 22 meV, and so the Huang–Rhys factor is 15. That makes the band 0.20 eV wide at half its height in the cold, and 0.31 eV at 300 K. The two states' parabolas cross 0.84 eV up, which is the classical barrier to capture without light. Any error in HSE06's gap passes into these energies. Stiff modes rule the phonons' mean energy, so the Huang–Rhys factor is a lower bound. This isn't the light of a transition within Cr's own d or f shells, which wasn't calculated. In our tests in GaN, this method's emission peaks were 0.15 to 0.9 eV too low.", "With the Fermi level at the valence-band top, the formation energy is 2.42 eV at a charge of +4. By these runs that charge is never stable, and in a larger cell the defect may not keep it.", "The level (0/−1) lies inside r²SCAN's own conduction band, and would leave the gap if it moved with that edge to HSE06's. The level (0/−1) lies so near the conduction-band bottom that the charge −1 may not be stable. Only the nearest neighbours are listed, so longer bonds may be left out.", "The remaining notes are on the crystal's structure and ground state.", "Learned potentials relaxed some other structures of this formula and put them higher, and DFT didn't calculate them, so one may still be lower."]}, "run_times": {"this_property": ["Our DFT code, r²SCAN single point (8 atoms, 54 k-points): 6 s on 4 vCPUs (Intel Xeon).", "Our DFT code, HSE06 single point (8 atoms, 54 k-points): 16 s on 16 vCPUs (Intel Xeon).", "Our DFT code, r²SCAN single point with band energies (8 atoms, 5×5×5 k-mesh, bands at 4 k-points): 6 s on 4 vCPUs (Intel Xeon).", "Our DFT code, r²SCAN DFPT Γ-point phonons, permittivity and Born charges with their ground state (8 atoms, 5×5×5 k-mesh, 7×7×7 k-mesh for the density and further k-points of its own for the field's response): 54 s on 16 vCPUs (Intel Xeon).", "pydefect, finite-size charge corrections, 40 runs: 2 to 4 s each on 4 vCPUs (AMD EPYC), summing to 1.7 min.", "Its runs, timed or not, include those on the perfect crystal, and any on an element, but not those behind its hull of competing phases."]}}